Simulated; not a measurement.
{"material": "amorphous Fe₅₇Co₂₁Ta₁₂Mo₁₀", "nominal_atomic_percent": {"Co": 21.0, "Fe": 57.0, "Mo": 10.0, "Ta": 12.0}, "how_its_cells_were_made": "The learned potential PET-OMat-S 1.0 cooled 4 melts of about 100 atoms (starting temperature 1900 to 2000 K) at 15 to 48 K/ps, with its pressure corrected to DFT's, to 45% of their starting temperature, and then to 300 K in a few ps. VASP, in r²SCAN at one k-point, with collinear spin from a ferromagnetic start, then relaxed each glass's atoms and volume at 0 K. So fast a quench leaves more disorder than a real glass has, and the composition may really crystallise or unmix.", "cell": "Number 4 of 4. One cell's values scatter about the glass's.", "atoms_in_the_cell": {"Co": 22, "Fe": 58, "Mo": 10, "Ta": 12}, "structure": {"method": "A learned potential's quench, relaxed in r²SCAN by VASP.", "cubic_cell_side_angstrom": 10.947, "positions_angstrom": {"Co": [[0.72, 5.58, 10.89], [9.64, 1.69, 9.12], [8.97, 1.01, 4.64], [8.9, 6.26, 9.34], [10.0, 6.36, 6.99], [6.95, 6.61, 2.31], [6.19, 2.6, 0.27], [7.66, 10.16, 3.87], [0.38, 2.81, 7.71], [2.92, 5.92, 7.95], [10.72, 7.94, 2.96], [7.93, 4.96, 0.61], [7.22, 1.32, 2.19], [2.46, 1.24, 7.19], [3.73, 2.97, 0.63], [7.71, 5.92, 7.08], [6.83, 6.98, 0.04], [10.47, 8.7, 6.55], [5.62, 0.3, 3.4], [3.04, 9.11, 0.86], [1.63, 3.51, 1.34], [5.01, 3.64, 9.29]], "Fe": [[4.23, 1.24, 5.17], [3.11, 4.11, 2.97], [1.25, 7.15, 7.15], [4.69, 6.3, 9.76], [4.57, 6.09, 3.24], [6.95, 4.93, 9.33], [10.34, 4.07, 1.38], [8.59, 8.15, 7.71], [9.24, 4.16, 7.78], [6.49, 7.85, 6.28], [2.91, 4.67, 9.99], [9.81, 9.41, 0.68], [6.16, 8.3, 3.74], [8.43, 2.59, 0.61], [9.62, 6.72, 0.65], [10.12, 9.81, 4.35], [8.18, 8.62, 10.15], [3.23, 10.44, 9.74], [6.55, 7.34, 8.67], [0.47, 4.12, 3.85], [6.62, 1.02, 7.17], [3.08, 1.48, 2.92], [4.88, 7.73, 1.37], [9.73, 10.18, 8.9], [6.8, 9.78, 8.21], [3.26, 2.0, 9.43], [0.57, 5.28, 8.65], [4.72, 2.52, 7.22], [4.26, 7.65, 5.02], [0.58, 4.64, 6.29], [3.35, 9.98, 5.9], [6.8, 3.69, 6.94], [7.45, 2.55, 9.08], [4.42, 10.94, 7.75], [3.01, 6.09, 1.01], [9.25, 0.14, 2.3], [2.34, 2.9, 5.16], [10.77, 2.43, 5.34], [2.21, 1.04, 0.64], [5.54, 1.01, 9.46], [8.5, 8.4, 2.4], [0.65, 1.88, 2.94], [6.64, 9.63, 1.6], [8.73, 1.94, 6.86], [10.69, 7.82, 9.29], [0.91, 5.81, 2.34], [9.3, 2.67, 3.03], [0.14, 6.45, 4.76], [2.49, 7.51, 2.88], [9.68, 4.02, 10.04], [0.93, 7.78, 0.89], [5.16, 2.7, 2.67], [4.64, 3.85, 4.97], [1.06, 3.14, 10.03], [7.24, 3.87, 2.64], [2.65, 3.7, 7.56], [1.02, 0.94, 9.09], [8.36, 10.18, 6.28]], "Mo": [[2.49, 7.64, 9.73], [6.84, 2.37, 4.78], [8.63, 7.52, 4.98], [5.11, 5.54, 7.16], [0.96, 9.87, 10.49], [1.6, 0.37, 4.89], [10.68, 0.37, 6.78], [5.74, 10.1, 5.65], [8.91, 4.26, 5.24], [5.31, 9.15, 10.17]], "Ta": [[10.61, 1.37, 0.52], [1.04, 10.17, 2.33], [3.77, 9.73, 3.33], [4.79, 0.42, 0.92], [6.6, 5.59, 4.71], [1.59, 8.6, 4.97], [7.72, 0.21, 10.64], [5.35, 4.93, 0.92], [1.61, 9.65, 7.79], [2.7, 5.66, 5.23], [9.21, 5.65, 3.04], [4.23, 8.26, 7.65]]}}, "density": {"method": "The volume that VASP's r²SCAN gave after the learned potential's quench.", "known_error": "Against 31 measured amorphous metals it was 3% high on average, and its root-mean-square error in a change was 9%.", "g_per_cm3": 9.7}}